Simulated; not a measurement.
{"formula": "KCuZrTe2Se", "space_group": "Cmcm", "property": "plasma frequency and Fermi velocity", "method": {"name": "r²SCAN+rVV10", "program": "The DFT code and BoltzTraP2 26.3.1", "known_error": "In our tests on 28 metals, its plasma frequencies missed the measured ones by 13% in the median and were mostly too high, most of all in the magnets Fe and FeSn, at 1.7 and 2.6 times the measured."}, "notes": ["BoltzTraP2 interpolated the bands from 2085 irreducible k-points. The sums over the Fermi surface are at 300 K, without spin–orbit coupling. The plasma frequency is Drude's, unscreened. All electrons are taken to have one mean free path λ, which isn't calculated. Correlations that make electrons heavier are left out.", "The remaining notes are on the crystal's structure and ground state.", "r²SCAN+rVV10 puts Cu's and Ag's filled d levels too high, so such a compound's gap is typically 0.6 to 1.1 eV too narrow, and can close."], "caution": "Some of these results are doubtful; see the notes after them.", "values": {"plasma_frequency_eV": 0.33, "rms_fermi_velocity_1e5_m_per_s": 2.8, "resistivity_times_mean_free_path_1e-16_ohm_m2": null, "lowest_plasma_frequency_eV": 0.12, "highest_plasma_frequency_eV": 0.54, "resistivity_times_mean_free_path_along_best_axis_1e-16_ohm_m2": 571, "resistivity_times_mean_free_path_along_worst_axis_1e-16_ohm_m2": null}, "structure": {"cell": {"a": 4.044, "b": 15.187, "c": 10.437}, "sites": [["K", "4c", 0, 0.2671, 0.25], ["Cu", "4c", 0, 0.5322, 0.25], ["Zr", "4a", 0, 0, 0], ["Te", "8f", 0, 0.3667, 0.552], ["Se", "4c", 0, 0.9415, 0.25]], "relaxed_in": "r²SCAN+rVV10", "starting_structure": "a calculated one from the Open Quantum Materials Database"}, "ground_state": {"method": "r²SCAN+rVV10", "program": "dft", "energy_above_hull_meV_per_atom": 5, "magnetic_order": "none"}, "notes_on_the_results": {"notes": ["The plasma frequency is 0.54 eV along a, 0.13 along c and 0.12 along b, with a root mean square of 0.33. On their own k-mesh, these sums have 0.014 states per eV and atom at the Fermi level.", "The resistivity times λ is 571 × 10⁻¹⁶ Ω m² along a, 5600 along c and 6200 along b, with a harmonic mean of 1400. A product of over 999 isn't given as a value, since it is only rough, and the k-mesh's noise can make it far too low.", "A plasma frequency under 0.2 eV may be mostly the k-mesh's noise.", "In this method it has few carriers, whose number rests on a slight overlap of the bands, so these figures are only rough."]}, "run_times": {"this_property": ["r²SCAN+rVV10 single point with band energies, 10 runs (12 atoms, 144 k-points): from 12 s (bands at 64 k-points) to 2.1 min (bands at 1,043 k-points) on 16 vCPUs (Intel Xeon), summing to 7.7 min.", "BoltzTraP2, band interpolation and Boltzmann transport, 5 runs (12 atoms, 5 bands): from 2 s (144 irreducible k-points) to 26 s (2,085 irreducible k-points) on 4 vCPUs (AMD EPYC), summing to 39 s.", "Together these used 2.1 vCPU-hours."]}}